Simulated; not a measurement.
{"formula": "KLiSO4", "space_group": "P6_3", "property": "phonon spectrum", "method": {"name": "harmonic phonons by finite displacements in r²SCAN", "program": "The DFT code for the forces and phonopy 4.13 for the dynamical matrices, with our own scripts for the force constants, their interpolation and the sums", "known_error": "In our tests of r²SCAN on insulators without moments, the highest optical frequency at Γ, without any longitudinal shift, was typically 1.3% from the measured one (91 crystals) and the entropy at 298 K 1.2% (62), with nine in ten within about 6 and 4%, but one soft polar mode was 30% too low. Those tests had phonopy's usual interpolation, and not this one, which hasn't been tested against measurement. It's least sure for the softest sound waves, which it can make too stiff or too soft, and so for the displacements, above all in layers, chains or molecules."}, "notes": ["The force constants are from frozen waves at 4 distinct wavevectors, on a superlattice that is at least 10 Å across. One further wave was calculated apart, and the interpolation doesn't use it.", "The LO–TO splitting is from Born charges and ε∞ found by perturbation theory with r²SCAN.", "The optical frequencies at Γ are without the shift of the longitudinal modes.", "The sums over the modes are given whether or not the crystal survives to each temperature, and leave out anharmonicity and thermal expansion.", "An instability between the calculated wavevectors could be missed, as could a weak one to a uniform strain.", "The Debye temperature is that of a Debye spectrum with the same mean frequency, and can lie far from the usual one, which rests on the sound waves.", "The remaining notes are on the crystal's structure and ground state.", "The gap in r²SCAN is typically 20 to 30% too narrow, by our tests."], "values": {"has_imaginary_modes": false, "highest_frequency_cm-1": 1202, "optical_frequencies_at_gamma_cm-1": [60, 60, 61, 61, 105, 105, 128, 128, 129, 129, 131, 145, 169, 216, 224, 402, 408, 408, 415, 415, 422, 471, 471, 473, 473, 617, 627, 627, 628, 628, 629, 1008, 1009, 1115, 1115, 1116, 1116, 1116, 1199], "highest_longitudinal_frequency_at_gamma_cm-1": 1202, "frequencies_at_zone_boundary_cm-1": {"A": [32, 32, 49, 49, 70, 70, 101, 101, 105, 105, 124, 124, 131, 131, 162, 162, 219, 219, 412, 412, 412, 412, 446, 446, 471, 471, 473, 473, 625, 625, 626, 626, 629, 629, 1009, 1009, 1116, 1116, 1116, 1116, 1201, 1201], "M": [33, 74, 83, 91, 93, 97, 108, 109, 113, 120, 126, 130, 137, 143, 155, 160, 169, 183, 392, 393, 404, 404, 442, 449, 464, 469, 484, 484, 616, 621, 629, 631, 639, 644, 1011, 1011, 1117, 1123, 1131, 1143, 1175, 1192], "L": [51, 51, 84, 84, 97, 97, 106, 106, 120, 120, 124, 124, 140, 140, 156, 156, 181, 181, 392, 392, 405, 405, 445, 445, 466, 466, 488, 488, 618, 618, 630, 630, 641, 641, 1011, 1011, 1118, 1118, 1135, 1135, 1186, 1186]}, "dispersion_cm-1": {"(ζ, 0, 0)": {"ζ = 0": [0, 0, 0, 60, 60, 61, 61, 105, 105, 128, 129, 129, 131, 145, 161, 169, 216, 224, 402, 408, 408, 415, 422, 437, 471, 471, 473, 499, 617, 627, 628, 628, 629, 641, 1008, 1009, 1115, 1116, 1116, 1116, 1198, 1199], "ζ = 1/4*": [42, 55, 60, 74, 83, 94, 94, 107, 109, 124, 127, 129, 134, 139, 148, 157, 198, 202, 398, 399, 407, 411, 435, 437, 469, 472, 478, 492, 614, 620, 626, 631, 638, 645, 1010, 1010, 1115, 1122, 1125, 1131, 1185, 1195], "ζ = 1/2": [33, 74, 83, 91, 93, 97, 108, 109, 113, 120, 126, 130, 137, 143, 155, 160, 169, 183, 392, 393, 404, 404, 442, 449, 464, 469, 484, 484, 616, 621, 629, 631, 639, 644, 1011, 1011, 1117, 1123, 1131, 1143, 1175, 1192]}, "(ζ, ζ, 0)": {"ζ = 0": [0, 0, 0, 60, 60, 61, 61, 105, 105, 128, 129, 129, 131, 145, 161, 169, 216, 224, 402, 408, 408, 415, 422, 437, 471, 471, 473, 499, 617, 627, 628, 628, 629, 641, 1008, 1009, 1115, 1116, 1116, 1116, 1198, 1199], "ζ = 1/3": [24, 79, 79, 95, 95, 96, 115, 115, 121, 128, 128, 129, 136, 155, 155, 156, 163, 163, 393, 393, 394, 402, 455, 455, 467, 473, 473, 477, 617, 617, 628, 628, 642, 647, 1011, 1011, 1120, 1120, 1141, 1163, 1172, 1172], "ζ = 1/2": [33, 74, 83, 91, 93, 97, 108, 109, 113, 120, 126, 130, 137, 143, 155, 160, 169, 183, 392, 393, 404, 404, 442, 449, 464, 469, 484, 484, 616, 621, 629, 631, 639, 644, 1011, 1011, 1117, 1123, 1131, 1143, 1175, 1192]}, "(0, 0, ζ)": {"ζ = 0": [0, 0, 0, 60, 60, 61, 61, 105, 105, 128, 128, 129, 129, 145, 161, 169, 218, 224, 408, 408, 415, 415, 422, 467, 471, 471, 473, 473, 621, 627, 627, 628, 628, 629, 1008, 1009, 1115, 1115, 1116, 1116, 1199, 1202], "ζ = 1/4*": [27, 29, 41, 47, 56, 62, 87, 100, 102, 119, 127, 128, 135, 137, 161, 165, 218, 222, 409, 410, 414, 415, 430, 461, 471, 472, 472, 473, 622, 626, 627, 628, 628, 628, 1009, 1009, 1115, 1115, 1116, 1116, 1200, 1201], "ζ = 1/2": [32, 32, 49, 49, 70, 70, 101, 101, 105, 105, 124, 124, 131, 131, 162, 162, 219, 219, 412, 412, 412, 412, 446, 446, 471, 471, 473, 473, 625, 625, 626, 626, 629, 629, 1009, 1009, 1116, 1116, 1116, 1116, 1201, 1201]}}, "density_of_states": {"bin_width_cm-1": 100, "percent_of_modes": [15, 27, 1, 4, 20, 0, 14, 0, 0, 0, 5, 14, 0]}, "mean_frequency_cm-1": 456, "mean_frequency_by_element_cm-1": {"K": 117, "Li": 429, "S": 685, "O": 491}, "debye_temperature_of_the_mean_frequency_K": 875, "widest_gap_cm-1": 360, "branch_groups": [{"branches": 18, "range_cm-1": [0, 224], "kinetic_energy_percent": {"O": 54, "K": 33, "S": 11}}, {"branches": 4, "range_cm-1": [392, 415], "kinetic_energy_percent": {"Li": 68, "O": 32}}, {"branches": 6, "range_cm-1": [422, 499], "kinetic_energy_percent": {"O": 56, "Li": 42}}, {"branches": 6, "range_cm-1": [612, 648], "kinetic_energy_percent": {"O": 72, "S": 21}}, {"branches": 2, "range_cm-1": [1008, 1011], "kinetic_energy_percent": {"O": 99}}, {"branches": 4, "range_cm-1": [1114, 1160], "kinetic_energy_percent": {"O": 56, "S": 44}}, {"branches": 2, "range_cm-1": [1170, 1202], "kinetic_energy_percent": {"O": 56, "S": 44}}], "zero_point_energy_meV_per_atom": 84.9, "vibrational_free_energy_meV_per_atom": {"50 K": 84, "100 K": 82, "200 K": 70, "298 K": 52, "600 K": -37, "1000 K": -207}, "vibrational_entropy_J_per_K_mol_atoms": {"50 K": 2.5, "100 K": 7.3, "200 K": 15.0, "298 K": 21.1, "600 K": 34.7, "1000 K": 46.4}, "isochoric_heat_capacity_J_per_K_mol_atoms": {"50 K": 4.8, "100 K": 8.9, "200 K": 13.7, "298 K": 16.9, "600 K": 21.7, "1000 K": 23.6}, "isochoric_specific_heat_at_298_K_J_per_g_K": 0.833, "mean_on_site_force_constant_N_per_m": {"K": 35, "Li": 80, "S": 1266, "O": 363}, "rms_displacement_along_one_axis_at_298_K_Å": {"K": 0.137, "Li": 0.125, "S": 0.099, "O": 0.164}, "rms_displacement_along_one_axis_at_0_K_Å": {"K": 0.064, "Li": 0.082, "S": 0.046, "O": 0.074}, "rms_displacement_by_axis_at_298_K_Å": {"K": {"c": 0.134, "perpendicular to c": 0.138}, "Li": {"c": 0.123, "perpendicular to c": 0.125}, "S": {"c": 0.098, "perpendicular to c": 0.099}, "O": {"c": 0.18, "perpendicular to c": 0.155}}}, "structure": {"cell": {"a": 5.11, "c": 8.71}, "sites": [["K", "2a", 0, 0, 0], ["Li", "2b", "1/3", "2/3", 0.1871], ["S", "2b", "1/3", "2/3", 0.7983], ["O", "2b", "1/3", "2/3", 0.9683], ["O", "6c", 0.0574, 0.3946, 0.7432]], "relaxed_in": "r²SCAN", "starting_structure": "a measured one from the Crystallography Open Database"}, "ground_state": {"method": "r²SCAN", "program": "dft", "energy_above_hull_meV_per_atom": 0, "magnetic_order": "none"}, "notes_on_the_results": {"notes": ["For the interpolation, each force constant, apart from the dipoles' part, which is summed by Ewald's method, is shared among its pair's periodic images, with weights that fall as the seventh power of their distance, and the shares are then adjusted to meet Born and Huang's conditions of rotational invariance and zero stress. That leaves the modes at the superlattice's own wavevectors as they were calculated.", "Calculated apart, the lowest mode is 24 cm⁻¹ at K, where the interpolation gives 30.", "The zone's boundary is listed only where a wave doubles the cell. The softest mode there has 78% of its kinetic energy on O and 11% on K. O moves furthest.", "The dispersion's lines are in the reciprocal axes of the conventional cell, and run from Γ up to the wave that doubles the primitive cell. A point with * is interpolated, which is least sure for the lowest branches, and can make a real mode imaginary, or an imaginary one real. At ζ = 0 the longitudinal modes have their shift for that direction."]}, "run_times": {"this_property": ["r²SCAN single point, 2 runs (14 atoms): 12 s (81 k-points) and 19 s (144 k-points) on 4 vCPUs (AMD EPYC).", "r²SCAN single point, 77 runs: from 8 s (14 atoms, 144 k-points) to 23 s (28 atoms, 72 k-points) on 16 vCPUs, summing to 21 min.", "r²SCAN DFPT permittivity and Born charges with their ground state (14 atoms, 75 k-points, further k-points of its own for the field's response): 9 s on 16 vCPUs (AMD EPYC).", "phonopy, phonon spectrum and thermal properties from given force constants (14 atoms): 11 s on 4 vCPUs (Intel Xeon).", "phonopy, phonon spectrum and thermal properties from given force constants (14 atoms): 29 s on 1 vCPU (Intel Xeon).", "phonopy, phonon density of states from given force constants (14 atoms): 12 s on 1 vCPU (Intel Xeon).", "phonopy, phonon dispersion from given force constants (14 atoms): 1 s on 1 vCPU (Intel Xeon).", "Together these used 5.8 vCPU-hours."]}}